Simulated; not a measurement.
{"material": "amorphous Zr₈₁Ti₁₉ oxide", "nominal_atomic_percent": {"O": 66.67, "Ti": 6.33, "Zr": 27.0}, "how_its_cells_were_made": "The learned potential PET-MAD-S 1.6 cooled 6 melts of about 100 atoms (starting temperature 3300 to 3800 K) at 73 to 740 K/ps, with its pressure corrected to DFT's, to 45% of their starting temperature, and then to 300 K in a few ps. VASP, in r²SCAN+rVV10 without spin, then relaxed each glass's atoms and volume at 0 K. Springs kept the hot anions from pairing. So fast a quench leaves more disorder than a real glass has, and the composition may really crystallise or unmix.", "cell": "Number 3 of 6. One cell's values scatter about the glass's.", "atoms_in_the_cell": {"O": 66, "Ti": 6, "Zr": 27}, "structure": {"method": "A learned potential's quench, last relaxed in r²SCAN+rVV10 by our DFT code.", "cubic_cell_side_angstrom": 10.584, "positions_angstrom": {"O": [[3.4, 5.02, 7.38], [2.28, 3.39, 4.15], [3.79, 8.16, 7.3], [5.23, 2.76, 0.59], [8.97, 5.75, 8.58], [7.19, 8.36, 4.64], [4.91, 10.32, 6.15], [5.25, 0.63, 8.7], [8.24, 4.97, 2.04], [9.32, 1.29, 3.9], [3.42, 7.42, 1.59], [7.22, 10.43, 2.87], [10.08, 1.3, 9.4], [1.91, 10.03, 7.8], [5.62, 5.48, 0.08], [3.58, 6.58, 9.65], [4.59, 7.87, 4.64], [6.08, 6.93, 2.33], [8.98, 7.03, 0.17], [7.61, 9.94, 8.09], [9.49, 9.31, 9.66], [3.32, 10.02, 3.84], [3.99, 0.67, 0.62], [7.82, 4.02, 10.21], [2.2, 1.16, 5.55], [10.31, 2.98, 1.16], [2.23, 6.59, 4.01], [7.12, 5.66, 4.74], [1.13, 8.73, 2.48], [7.64, 2.0, 8.09], [10.07, 6.58, 4.0], [0.4, 5.53, 1.61], [1.53, 9.77, 0.11], [5.12, 9.38, 1.9], [3.55, 2.07, 7.54], [1.61, 8.41, 5.55], [9.86, 0.03, 1.46], [1.41, 6.84, 7.76], [7.44, 3.02, 4.14], [5.44, 3.38, 8.63], [7.32, 2.45, 1.7], [1.97, 1.02, 2.17], [1.32, 5.12, 5.83], [0.61, 4.73, 9.62], [5.47, 4.39, 2.84], [1.92, 1.7, 9.65], [4.05, 8.98, 9.92], [8.96, 8.36, 2.37], [4.59, 2.68, 5.25], [4.44, 5.42, 5.13], [1.08, 3.12, 7.35], [6.51, 8.17, 9.71], [9.76, 0.73, 6.71], [6.71, 3.41, 6.35], [5.07, 1.14, 3.27], [9.18, 3.86, 6.97], [7.18, 0.71, 5.75], [9.81, 9.39, 4.57], [2.84, 4.89, 2.13], [3.28, 4.07, 9.94], [10.04, 3.83, 4.16], [1.14, 7.31, 10.39], [6.07, 5.72, 7.74], [7.31, 0.36, 0.01], [9.37, 8.1, 7.09], [6.73, 8.13, 7.12]], "Ti": [[8.99, 10.23, 3.02], [6.42, 4.02, 1.09], [4.53, 5.07, 8.85], [0.52, 8.09, 4.06], [8.33, 0.62, 9.19], [5.97, 3.91, 4.59]], "Zr": [[5.2, 7.48, 0.48], [2.16, 5.54, 0.34], [1.0, 4.95, 3.54], [3.13, 1.58, 3.71], [8.0, 6.71, 3.14], [4.13, 6.12, 3.12], [2.27, 8.31, 9.03], [0.2, 5.04, 7.64], [2.92, 9.89, 5.97], [5.63, 1.72, 6.96], [9.5, 5.1, 0.17], [3.01, 9.66, 1.59], [5.98, 6.87, 5.83], [5.55, 9.72, 3.97], [3.92, 2.09, 9.65], [9.0, 2.95, 2.72], [10.34, 8.55, 0.76], [5.43, 9.28, 8.32], [8.38, 7.84, 8.83], [8.6, 2.24, 5.79], [0.68, 1.3, 0.58], [7.47, 4.19, 8.17], [2.76, 3.42, 6.19], [0.84, 1.2, 7.86], [8.39, 9.48, 6.15], [5.94, 0.89, 1.39], [2.67, 6.66, 6.1]]}}, "density": {"method": "The volume that VASP's r²SCAN+rVV10 gave after the learned potential's quench.", "known_error": "It was 4% from the measured density (root mean square) in 45 oxide glasses and dense films.", "g_per_cm3": 5.33}, "thermal_conductivity": {"method": "Calculated by the harmonic theory of Allen and Feldman, in r²SCAN+rVV10 without spin, by our plane-wave PAW DFT code. That relaxed the cell's atoms again at its volume, to 0.003 eV/Å, and found its force constants by perturbation theory, at 500 eV and Γ. They were interpolated to 4×4×4 wavevectors, with the long-ranged forces of the Born charges. A mode's diffusivity sums its couplings to the others by the heat flux, and we gave that sum's delta function a Gaussian's standard deviation of 1.2 meV, which is four spacings of the lower half of the modes. The modes have Bose–Einstein statistics, and the structure is frozen at every temperature. Anharmonicity, the long free paths of sound waves, any electrons' heat and a film's interfaces are left out.", "known_error": "It usually reads low, and it failed its check on films. For about 55 bulk oxide glasses at room temperature, it gave a median 0.8 of the measured value, and 0.65 to 1.1 for eight in ten. About a quarter of those were measured as diffusivities, which we multiplied by our own heat capacities. For 19 oxide and nitride films the median was 0.8 too, but that range was 0.5 to 1.6, and it predicted the changes between one laboratory's films no better than assuming none. In–Zn and In–Ga–Zn oxides read 0.45 to 0.75, and no oxide of Hf or Zr could be checked. Other temperatures are nearly unchecked, and the cold values can be much lower still, as Si₃N₄'s was at 100 K.", "at_300_k_w_per_m_k": 1.07, "along_x_y_and_z_at_300_k_w_per_m_k": [1.02, 1.06, 1.14], "by_temperature_w_per_m_k": {"100 K": 0.498, "150 K": 0.724, "200 K": 0.884, "250 K": 0.996, "300 K": 1.07, "400 K": 1.17, "500 K": 1.22, "600 K": 1.25}}, "dielectric_response": {"method": "Perturbation theory in r²SCAN+rVV10 by our DFT code, on a shifted 2×2×2 mesh, with the ions' part from the harmonic modes at Γ. One soft mode can dominate that part in a cell.", "known_error": "These weren't themselves checked against measurements. In 356 oxide cells both constants were a median 2% above those of a method in VASP, whose static constant erred by about 25% against measured oxides. That one was 1.6 to 1.8 times too high for five of nine films with much La or Zr, and only 0.4 to 0.6 of the four highest measured constants, those of Nb₂O₅, SrTa₂O₆, LaLuO₃ and a bismuth borate.", "electronic_dielectric_constant": 4.97, "static_dielectric_constant": 26.4, "mean_born_charges_e": {"O": -2.62, "Ti": 5.09, "Zr": 5.28}}, "notes_on_the_results": {"remarks": ["2 of the 6 melts showed Bragg peaks at first, and ended amorphous only when cooled again, faster."]}, "run_times": ["r²SCAN+rVV10 relaxation, perturbation theory with a field and Allen–Feldman sums in our DFT code (99 atoms): 505 s on 16 vCPUs (AMD EPYC)."]}